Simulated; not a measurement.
{"formula": "Ni2TiS3", "space_group": "P2_1/m", "property": "altermagnetism and spin splitting", "method": {"name": "r²SCAN+rVV10", "program": "dft", "known_error": "Its classing of a given order agreed with a second analysis for all 137 antiferromagnets in our tests, so it is as sure as the calculated order and structure."}, "notes": ["The remaining notes are on the crystal's structure and ground state.", "Without a U, r²SCAN+rVV10 can turn an insulating sulfide or selenide with moments into a metal, as r²SCAN did GaV₄S₈ in our tests, though most such metals had no gap in HSE06 either.", "r²SCAN+rVV10 can give a metal moments that are too large, or that the real one lacks, and can choose the wrong order."], "caution": "The crystal's structure or ground state is in some doubt; see the notes after the results.", "values": {"is_altermagnet": false, "largest_spin_moment_within_a_sphere_μB": 0.62}, "structure": {"cell": {"a": 6.424, "b": 3.466, "c": 9.177, "beta": 98.41}, "sites": [["Ni", "2e", 0.0734, 0.25, 0.4191], ["Ni", "2e", 0.6062, 0.25, 0.0813], ["Ti", "2e", 0.2197, 0.25, 0.7046], ["S", "2e", 0.556, 0.25, 0.8336], ["S", "2e", 0.7407, 0.25, 0.4924], ["S", "2e", 0.9511, 0.25, 0.1755]], "relaxed_in": "r²SCAN+rVV10", "starting_structure": "a calculated one from the Alexandria database"}, "ground_state": {"method": "r²SCAN+rVV10", "program": "dft", "energy_above_hull_meV_per_atom": 108, "magnetic_order": "antiferromagnetic", "kind_of_order_is_decided_in_this_method": false}, "notes_on_the_results": {"notes": ["In the calculated order, spins are parallel out to 5.52 Å, and opposed in all of the Ni2–Ni2 pairs at 5.75 Å and in all at 6.42 Å. That leaves out the Ni atoms with smaller moments. An element's sites are numbered as they come in the structure. The real crystal's pattern can be another.", "It isn't an altermagnet, since a translation takes one spin's atoms to the other's, which makes the two spins' bands the same at every k-point. None of the orders that were searched is one.", "The remaining notes are on the crystal's structure and ground state.", "The magnetic order is undecided, since the lowest states are too close to rank with confidence."]}}